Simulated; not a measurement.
{"formula": "AgAu5Si", "space_group": "P4/mmm", "property": "optical response and colour of a metal", "method": {"name": "r²SCAN", "program": "dft", "known_error": "In our tests on 21 metals, its reflectance near 633 nm missed the measured one by 4 percentage points in the median, but by 19 to 28 in copper, TiN and AuAl₂, and in an earlier test by 38 in VN."}, "notes": ["The spectrum is that of independent particles, without local fields or spin–orbit coupling. The free electrons' damping isn't calculated, but taken as 0.1 eV. The transitions between bands are smeared by 0.1 eV, and their lifetimes, which would smooth peaks and dips, are left out.", "A reflectance is a flat surface's at normal incidence, and the colour is that of its mirror reflection in daylight. They and ε are means over polarisations. The film is free-standing and has that mean ε, and the sunlight is AM1.5G. The sphere is far smaller than the wavelength, and a value for a range is a mean over photon energy.", "r²SCAN puts the filled d bands of Au too high, so any transitions from them begin too low, in a true metal by some tenths of an eV.", "The lowest plasmon is taken as the first energy at which ε₁ rises through zero with an ε₂ under 2, or under 5 if that zero is sharp."], "values": {"unscreened_plasma_energy_of_free_electrons_eV": 7.28, "least_unscreened_plasma_energy_over_polarisations_eV": 7.21, "polarisation_of_plasmon_and_onset": "none, as they are those of the mean ε", "lowest_plasmon_eV": null, "interband_onset_eV": null, "reflectance_percent": {"450 nm": 56, "550 nm": 73, "633 nm": 79, "650 nm": 79}, "permittivity_at_633_nm": {"ε1": -18, "ε2": 12}, "interband_ε2": {"0.5 eV": 79, "0.75 eV": 42, "1 eV": 23, "1.25 eV": 20, "1.5 eV": 17, "2 eV": 10, "3 eV": 7.0, "5 eV": 4.4}, "plasmonic_quality_−ε1/ε2_at_633_nm": 1.5, "colour_CIELAB": {"L*": 88, "a*": 0, "b*": 14, "C*": 14}, "sunlight_absorbed_by_an_opaque_piece_percent": 24, "daylight_through_a_10_nm_film_percent": 35, "width_of_hyperbolic_range_eV": 0.0, "absorption_of_a_small_sphere_in_water_um2_per_um3": {"400 to 700 nm": 24, "700 to 1350 nm": 2.9}, "mean_interband_ε2_from_800_to_2500_nm": 32}, "structure": {"cell": {"a": 4.181, "c": 7.03}, "sites": [["Ag", "1a", 0, 0, 0], ["Au", "1c", 0.5, 0.5, 0], ["Au", "4i", 0, 0.5, 0.2918], ["Si", "1d", 0.5, 0.5, 0.5]], "relaxed_in": "r²SCAN", "starting_structure": "a calculated one from the Open Quantum Materials Database"}, "ground_state": {"method": "r²SCAN", "program": "dft", "energy_above_hull_meV_per_atom": 6, "magnetic_order": "none"}, "notes_on_the_results": {"notes": ["The free electrons' plasma energy is 7.28 eV (7.3 across c and 7.2 along c). The mean ε₁ first rises through zero at 5.61 eV, but with an ε₂ of 4.3 that is too damped to count as a plasmon. With such a loss a zero counts only if its width is under a fifth of its energy, and this one's width is more than that energy. The mean ε has no plasmon up to 21 eV.", "The mean ε₂ of the transitions between bands is already over 1 at 0.3 eV, the lowest energy that is looked at, so no onset is given.", "At 633 nm, depending on the polarisation, it reflects 80% across c and 77% along c, a contrast of 3 points.", "The absorption of a small sphere of it in water has no strong, clear peak between 0.5 and 5 eV, but rises to 87 μm² per μm³ by 5 eV. The sphere's plasmon needs ε₁ near −3.5 and a small ε₂.", "From 7.59 eV to 7.85 eV, ε₁ is negative for one polarisation and positive for another, and that is the widest of several such stretches. But to count as hyperbolic it has to be larger in size than ε₂ in both, and no such range is 0.05 eV wide. Within that stretch it comes nearest at 7.65 eV, where ε is −0.09 + 3.6i across c and 0.09 + 3.4i along c."]}, "run_times": {"this_property": ["r²SCAN single point with independent-particle optics (7 atoms, 486 k-points, 37 empty bands): 14 min on 4 vCPUs (AMD EPYC)."]}}